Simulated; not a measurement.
{"formula": "Na2SrMgBi2", "space_group": "Pmc2_1", "property": "band gap under pressure", "method": {"name": "r²SCAN+rVV10, from cells of slightly less and more volume with the shape and atoms relaxed, at 0 K", "program": "dft", "known_error": "In our tests of r²SCAN on nine mostly stiff crystals without moments, the gap's dE/d ln V was on average 1.0 eV from the measured one and its dE/dP 7 meV per GPa, though a soft crystal's error per GPa can be many times that."}, "notes": ["The remaining notes are on the crystal's structure and ground state.", "Without spin–orbit coupling, the gap in r²SCAN+rVV10 of a compound of Pb, Bi or Po can be far wider than the real one, as it is in PbTe and Bi₂Te₃.", "With spin–orbit coupling a gap in r²SCAN+rVV10 is usually too narrow, so it needn't be nearer the real one than the gap without."], "caution": "Some of these results are doubtful; see the notes after them.", "values": {"gap_slope_with_pressure_meV_per_GPa": 80.2, "gap_slope_with_log_volume_eV": -2.3, "least_direct_gap_slope_with_log_volume_eV": -2.3, "hydrostatic_bulk_modulus_GPa": 28.7}, "structure": {"cell": {"a": 4.89, "b": 9.221, "c": 8.175}, "sites": [["Na", "2a", 0, 0.1654, 0], ["Na", "2b", 0.5, 0.0796, 0.3236], ["Sr", "2a", 0, 0.442, 0.3619], ["Mg", "2b", 0.5, 0.3103, 0.7071], ["Bi", "2a", 0, 0.1569, 0.6147], ["Bi", "2b", 0.5, 0.376, 0.0762]], "relaxed_in": "r²SCAN+rVV10", "starting_structure": "a calculated one, made by putting other elements into a structure from the Materials Project or the Crystallography Open Database and relaxing it with the learned potential PET-OMat"}, "ground_state": {"method": "r²SCAN+rVV10", "program": "dft", "energy_above_hull_meV_per_atom": 0, "band_gap_eV": 0.49, "band_gap_with_spin_orbit_eV": 0.0, "magnetic_order": "none"}, "notes_on_the_results": {"notes": ["With 2% less and more volume (steps of 0.02 in ln V), and the shape and atoms relaxed, the pressure changes by +0.60 and −0.55 GPa, which is a bulk modulus of 28.7 GPa. Each 1% of volume changes a by 0.28%, b by 0.39% and c by 0.33%.", "The r²SCAN+rVV10 gap changes by +46 meV when squeezed and by −46 meV when stretched, so dE/d ln V is −2.30 eV and dE/dP is 80.2 meV per GPa.", "The gap stays direct, so the least direct gap has nearly the same slope.", "Spin–orbit coupling closes the gap in r²SCAN+rVV10, so these values, which leave it out, may be far off."]}, "run_times": {"this_property": ["r²SCAN+rVV10 relaxation in a fixed cell, 6 runs (12 atoms, 108 k-points): from 7 s (1 step) to 36 s (3 steps) on 16 vCPUs, summing to 2.1 min.", "r²SCAN+rVV10 single point with band energies, 3 runs (12 atoms, 60 k-points, bands at 46 k-points): 13 to 16 s each on 16 vCPUs (Intel Xeon), summing to 43 s.", "Together these used 45 vCPU-minutes."]}}